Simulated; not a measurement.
{"what": "The least recoil energy that knocks CuH off a surface, as in sputtering and in the ion step of plasma atomic layer etching", "surface": "bare Cu(111), then modified (added H: 6 in the cell, or 9.1 per nm²)", "kick": "It's given to the group CuH, led by its Cu, with ligands that it shared with its neighbours, along the outward normal.", "series": "Other records change the material, its ending, the modifier, its coverage, the kicked atoms or the angle.", "method": "Born–Oppenheimer molecular dynamics in plane-wave PAW DFT, with r²SCAN in VASP, a cutoff of 400 eV and no dipole correction. It has a shifted 2×2 mesh, Gaussian smearing of 0.2 eV, whose free energy it follows, and the PAW files Cu and H.", "search": "The kicked atoms are given one common velocity, and the rest start still, at 0 K. Velocity Verlet moves them on VASP's forces, with no thermostat and a time step that keeps each move under about 0.1 Å. As bonds stretch, the electrons are solved again from spin-polarised starts, and a lower state is taken. A trial near the threshold then goes back to about where that state became the lower. The energy that it still gains is added to the outward motion of the kicked atoms and their ligands. A trial ends once the leading atom has turned back, or has come clear, with whatever it carries, by 2.5 Å more than the covalent radii's sum and at least 4 Å, or by 0.8 Å less once it's over the whole slab and pulled by under 0.2 eV/Å. One that does neither in 1.6 ps or 700 steps, or that nears the slab's next image, counts as not leaving. One that is clear counts as leaving if it has energy to spare. That is its kinetic energy along the normal, less the binding that remains and the numerical drift of the total energy, of which a hot molecule, or one with atoms that weren't kicked, is charged only its rise's share. The binding comes from the slab and the fragment calculated apart, each neutral and as it stands. Kicks are tried until one that takes it off and one that doesn't lie within 6%. That assumes that a stronger kick never does less, which can fail where the atom runs into others or can take them with it. Where that seemed likely, a weaker kick was tried too.", "limits": "This is one site and one direction, and counts only the first flight. What leaves is taken to be neutral, and the electrons stay in their lowest state that was found. Their total spin is free to change, which a real flight may be too quick for, and would then cost more. There are no vibrations, which would spread the threshold, and no spin–orbit coupling, which would lower it for a heavy open-shell atom. It isn't the ion energy at which sputtering begins, since an ion passes on only part of its energy, and that has to be turned outwards.", "check_against_measurements": "Three thresholds in r²SCAN were checked against electron-beam damage. A threshold's largest part is the energy to free an atom, which was checked by 24 elements' cohesive energies, without zero-point or spin–orbit terms. In r²SCAN those are a mean of 0.36 eV (6%) off, and the differences between elements 0.51 eV (25%), of which 94% have the right sign. The three thresholds meet the marks that were set beforehand, but those differences miss theirs, of 20%, so a comparison between elemental solids is rough. Cu's own cohesive energy is 3.86 eV, 10.7% over the measured one (Kittel, 2005). Its bonds to other elements weren't checked.", "slab": "Cu₆₀H₆, over 66 Å². The slab was cut from the bulk crystal, with 5 atomic layers. The lowest 2 are held at the bulk's places. The modified layer is the lowest, in r²SCAN+rVV10 in our DFT code, of those that learned potentials proposed after 12,163 trial structures. A plasma leaves a layer that is less ordered, and often thicker. Its lattice is r²SCAN+rVV10's, from our DFT code. Its free atoms were relaxed in r²SCAN in VASP, to a largest force of 0.03 eV/Å.", "threshold_in_r²SCAN": {"eV": 5.3, "between_eV": [5.293, 5.359], "found": "where the spare energy vanishes, by interpolation", "the_Cu_leaves_just_above_it_as": "Cu"}, "the_kicked_atoms": {"about": "In r²SCAN, before the kick. Bonds are judged by distance, up to 1.25 times the covalent radii's sum, but none is counted between a compound's cations, and only one for an H on a non-metal. Bader's charges scatter by about 0.1 e between like atoms.", "kicked_mass_Da": 64.6, "depth_of_the_Cu_under_the_highest_atom_Å": 0.93, "bonds_to_the_rest_Å": {"Cu–Cu": [2.51, 2.51, 2.52, 2.52, 2.52, 2.52, 2.57, 2.59, 2.59], "Cu–H": [1.74], "H–Cu": [1.72, 1.72]}, "bonds_within_the_group_Å": {"Cu–H": [1.73]}, "in_the_way": "Going straight, a kicked Cu would pass 1.47 Å from H 60. They're 1.74 Å apart at rest, and their covalent radii sum to 1.63.", "Bader_charges_e": {"the_kicked_Cu": 0.17, "the_whole_group": -0.09, "mean_of_the_atoms_that_hold_it": {"Cu": 0.07, "H": -0.26}}}, "frozen_removal_energy": {"about": "The energy to take the kicked atoms far away with every atom frozen, theirs and the slab's, as single points on the r²SCAN structure. The slab and the free atoms are each neutral, and each the lowest that a few starting spins led to. The other methods start from r²SCAN's electronic states, and only rVV10 has long-range dispersion. Nothing relaxes, so it's more than a desorption energy.", "eV": {"r²SCAN": 5.01, "r²SCAN+rVV10": 5.31, "PBEsol": 5.22, "RPBE": 3.57}, "the_methods": "agree that it costs energy", "spread_eV": 1.74, "spread_%_of_r²SCAN's": 34.7, "moments_in_r²SCAN_μB": {"free CuH": 0, "the slab that is left": 0.0}}, "trials_in_r²SCAN": [{"kick_eV": 4.499, "outcome": "the Cu turned back", "after_fs": 243, "steps_calculated": 119, "highest_rise_of_the_group's_centre_Å": 3.32, "drift_of_the_total_energy_%_of_the_kick": 2.3}, {"kick_eV": 5.017, "outcome": "the Cu turned back", "kicked_atoms_that_the_Cu_left_behind": ["H"], "after_fs": 351, "steps_calculated": 195, "highest_rise_of_the_group's_centre_Å": 3.96, "gained_by_changes_of_spin_state_eV": 0.03, "drift_of_the_total_energy_%_of_the_kick": 2.4}, {"kick_eV": 5.293, "outcome": "Cu comes clear, but would fall back", "kicked_atoms_that_the_Cu_left_behind": ["H"], "after_fs": 203, "steps_calculated": 110, "highest_rise_of_the_group's_centre_Å": 4.1, "kinetic_energy_along_the_normal_eV": 0.19, "binding_that_remains_eV": 0.11, "spare_eV": 0.0, "gained_by_changes_of_spin_state_eV": 0.04, "drift_of_the_total_energy_%_of_the_kick": 1.6}, {"kick_eV": 5.359, "outcome": "Cu leaves", "kicked_atoms_that_the_Cu_left_behind": ["H"], "after_fs": 203, "steps_calculated": 117, "highest_rise_of_the_group's_centre_Å": 4.12, "kinetic_energy_along_the_normal_eV": 0.19, "binding_that_remains_eV": 0.12, "spare_eV": 0.03, "gained_by_changes_of_spin_state_eV": 0.03, "drift_of_the_total_energy_%_of_the_kick": 0.8}, {"kick_eV": 5.725, "outcome": "CuH leaves", "kicked_atoms_that_the_Cu_left_behind": ["H"], "after_fs": 149, "steps_calculated": 81, "highest_rise_of_the_group's_centre_Å": 4.05, "kinetic_energy_along_the_normal_eV": 0.9, "binding_that_remains_eV": 0.17, "spare_eV": 0.69, "drift_of_the_total_energy_%_of_the_kick": 1.0}, {"kick_eV": 7.313, "outcome": "CuH leaves", "kicked_atoms_that_the_Cu_left_behind": ["H"], "after_fs": 110, "steps_calculated": 65, "highest_rise_of_the_group's_centre_Å": 3.89, "kinetic_energy_along_the_normal_eV": 2.16, "binding_that_remains_eV": 0.15, "spare_eV": 1.97, "drift_of_the_total_energy_%_of_the_kick": 0.9}], "the_slowest_flight_that_left": {"about": "In r²SCAN, after the kick of 5.359 eV. The rise, the kinetic energy and the pull are along the normal, for the centre of mass of the kicked atoms with any ligands that hung on them, less any that have broken away. Their moment is that within the PAW spheres, which hold only part of it.", "columns": ["fs", "rise_Å", "kinetic_energy_eV", "the_cell's_potential_energy_eV", "pull_back_eV_per_Å", "moment_μB"], "rows": [[13.99, 0.55, 4.89, 0.3, 0.82, 0.0], [27.11, 1.04, 4.58, 0.79, 0.67, 0.0], [40.23, 1.51, 3.94, 1.44, 1.85, 0.0], [55.63, 2.01, 2.9, 2.32, 2.17, 0.0], [75.43, 2.53, 1.89, 3.41, 1.92, 0.0], [99.63, 3.02, 0.96, 4.33, 1.88, 0.0], [136.15, 3.51, 0.41, 4.79, 0.81, 0.21], [188.49, 4.0, 0.22, 4.94, 0.27, 0.3]], "hardest_pull_eV_per_Å": 2.24, "at_a_rise_of_Å": 1.87, "as_Cu_comes_clear": {"angle_from_the_normal_deg": 20, "kinetic_energy_of_its_sideways_motion_eV": 0.02, "kinetic_energy_of_the_slab_eV": 0.21, "largest_move_of_an_atom_of_the_slab_Å": 0.56}}, "tests_of_the_method": {"The frozen removal energy in r²SCAN on a shifted 4×4 mesh": {"eV": 5.08, "difference_eV": 0.07, "difference_%": 1.3}}, "structure": {"about": "In Å, with atoms counted from 0.", "cell": [[8.721, 0.0, 0.0], [-4.36, 7.553, 0.0], [0.0, 0.0, 23.2]], "symbols": ["Cu", "Cu", "Cu", "Cu", "Cu", "Cu", "Cu", "Cu", "Cu", "Cu", "Cu", "Cu", "Cu", "Cu", "Cu", "Cu", "Cu", "Cu", "Cu", "Cu", "Cu", "Cu", "Cu", "Cu", "Cu", "Cu", "Cu", "Cu", "Cu", "Cu", "Cu", "Cu", "Cu", "Cu", "Cu", "Cu", "Cu", "Cu", "Cu", "Cu", "Cu", "Cu", "Cu", "Cu", "Cu", "Cu", "Cu", "Cu", "Cu", "Cu", "Cu", "Cu", "Cu", "Cu", "Cu", "Cu", "Cu", "Cu", "Cu", "Cu", "H", "H", "H", "H", "H", "H"], "positions": [[-1.454, 2.518, 2.0], [-1.454, 5.035, 2.0], [-3.634, 6.294, 2.0], [0.727, 1.259, 2.0], [0.727, 3.776, 2.0], [2.907, 0.0, 2.0], [2.907, 2.518, 2.0], [2.907, 5.035, 2.0], [0.727, 6.294, 2.0], [5.087, 1.259, 2.0], [5.087, 3.776, 2.0], [7.267, 0.0, 2.0], [-0.727, 1.259, 4.056], [-0.727, 3.776, 4.056], [-2.907, 5.035, 4.056], [1.454, 0.0, 4.056], [1.454, 2.518, 4.056], [-0.727, 6.294, 4.056], [3.634, 1.259, 4.056], [3.634, 3.776, 4.056], [1.454, 5.035, 4.056], [5.814, 0.0, 4.056], [5.814, 2.518, 4.056], [3.634, 6.294, 4.056], [-0.004, -0.006, 6.12], [-0.004, 2.512, 6.114], [-2.184, 3.771, 6.114], [-2.184, 6.288, 6.12], [2.177, 1.253, 6.115], [-0.004, 5.029, 6.12], [4.357, -0.006, 6.114], [4.356, 2.511, 6.12], [2.177, 3.77, 6.12], [2.177, 6.288, 6.115], [6.537, 1.253, 6.12], [4.357, 5.029, 6.114], [-3.634, 6.29, 8.198], [0.725, 1.255, 8.215], [-1.456, 2.514, 8.202], [-1.457, 5.033, 8.198], [2.905, -0.003, 8.202], [0.727, 3.772, 8.198], [0.725, 6.29, 8.215], [5.087, 1.255, 8.198], [2.903, 2.516, 8.198], [2.905, 5.032, 8.202], [7.263, -0.002, 8.198], [5.085, 3.773, 8.215], [-2.912, 5.026, 10.339], [1.449, -0.005, 10.339], [-0.728, 1.252, 10.338], [-0.731, 3.769, 10.195], [-0.728, 6.287, 10.339], [1.449, 2.509, 10.339], [1.449, 5.03, 10.339], [5.809, -0.009, 10.339], [3.629, 1.251, 10.195], [3.632, 3.77, 10.338], [3.629, 6.286, 10.195], [5.809, 2.513, 10.339], [5.074, 3.753, 11.269], [2.18, 3.776, 11.256], [0.713, 6.271, 11.27], [0.713, 1.236, 11.27], [-2.18, 1.259, 11.256], [-2.18, 6.294, 11.256]], "held_atoms": [0, 1, 2, 3, 4, 5, 6, 7, 8, 9, 10, 11, 12, 13, 14, 15, 16, 17, 18, 19, 20, 21, 22, 23], "kicked_atoms": [48, 65], "direction_of_the_kick": [0, 0, 1], "moves_of_over_0.2_Å_by_the_end_of_the_trial_at_5.359_eV": {"Cu 48": [-0.12, -0.21, 4.18], "Cu 57": [-0.08, -0.02, 0.22], "Cu 59": [0.02, -0.08, 0.22], "H 60": [-0.17, -0.29, 0.1], "H 65": [0.27, 0.47, 0.15]}}, "run_times": ["r²SCAN relaxation in VASP (66 atoms): 1,585 s on 32 vCPUs (AMD EPYC).", "single point in VASP (r²SCAN), 8 runs (64 to 66 atoms): 252 to 1,246 s each on 32 vCPUs (AMD EPYC, Intel Xeon).", "single points of a free atom or molecule in VASP, in several spin states (r²SCAN), 4 runs (1 to 2 atoms): 77 to 93 s each on 16 vCPUs (AMD EPYC).", "a leg of a r²SCAN trajectory in VASP, 17 runs (66 atoms): 1,012 to 9,100 s each on 32 vCPUs (AMD EPYC, Intel Xeon).", "single points in VASP (r²SCAN, r²SCAN+rVV10, PBEsol, RPBE), 2 runs (64 to 66 atoms): 373 to 457 s each on 32 vCPUs (AMD EPYC).", "single points of a free atom or molecule in VASP, in several spin states (r²SCAN, r²SCAN+rVV10, PBEsol, RPBE) (2 atoms): 114 s on 16 vCPUs (AMD EPYC).", "r²SCAN single point in VASP, with Bader's charges by critic2 (66 atoms): 230 s on 32 vCPUs (AMD EPYC)."]}